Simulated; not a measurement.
{"formula": "LaCeAl2O6", "space_group": "R32", "property": "electric field gradients and quadrupole couplings", "method": {"name": "r²SCAN+U (U = 1 eV on Ce)", "program": "dft", "known_error": "In our tests on 74 crystals, none a known magnet or with a U, 83 quadrupole couplings lay typically 10% from the measured ones, but small ones can be far off, and in four salts with nearly degenerate d orbitals Fe's Mössbauer splittings were mostly 1.6 to 3 times too large."}, "notes": ["The gradients are for atoms at rest. Vzz is the tensor's principal value of largest size. A coupling is the size of eQVzz/h, for the isotope's tabulated quadrupole moment Q (Stone, IAEA, INDC(NDS)-0833, 2021). A site's number counts its element's sites in the structure's order.", "Spin–orbit coupling is left out, which can move the gradients at and beside Ce. In our tests it moved some heavy elements' by next to nothing, and Bi's in Bi₂Se₃ by over half.", "The remaining notes are on the crystal's structure and ground state.", "In our tests on UO₂, CeO₂ and CeF₃, the gap in r²SCAN+U was about 1 to 3 eV too narrow (against the measured gaps in Chen and Kaltsoyannis, J. Phys. Chem. C 126, 11426, 2022; Lukens et al., Chemical Science, 2023; and Itoh et al., Journal of Luminescence, 2009).", "r²SCAN+U can choose the wrong magnetic order, or give one to a crystal that really has none."], "caution": "Some of these results are doubtful; see the notes after them.", "values": {"sites": {"La": {"Vzz_1e21_V_per_m2": 2.86, "asymmetry": 0.86, "isotope": "139La", "quadrupole_coupling_size_MHz": 14.2, "highest_NQR_line_MHz": 2.81}, "Ce": {"Vzz_1e21_V_per_m2": null}, "Al": {"Vzz_1e21_V_per_m2": 0.063, "asymmetry": 0.31, "Vzz_axis": "at 47° to its shortest bond (to O)", "isotope": "27Al", "quadrupole_coupling_size_MHz": 0.225, "highest_NQR_line_MHz": 0.066}, "O1": {"Vzz_1e21_V_per_m2": 2.17, "asymmetry": 0.51, "isotope": "17O", "quadrupole_coupling_size_MHz": 1.34, "highest_NQR_line_MHz": 0.384}, "O2": {"Vzz_1e21_V_per_m2": 2.14, "asymmetry": 0.07, "isotope": "17O", "quadrupole_coupling_size_MHz": 1.32, "highest_NQR_line_MHz": 0.397}}}, "structure": {"cell": {"a": 5.356, "c": 13.082}, "sites": [["La", "3a", 0, 0, 0], ["Ce", "3b", 0, 0, 0.5], ["Al", "6c", 0, 0, 0.2501], ["O", "9d", 0.5319, 0, 0], ["O", "9e", 0.4647, 0, 0.5]], "relaxed_in": "r²SCAN+U (U = 1 eV on Ce)", "starting_structure": "a calculated one from the Materials Project"}, "ground_state": {"method": "r²SCAN+U", "program": "dft", "energy_above_hull_meV_per_atom": 0, "magnetic_order": "ferromagnetic", "kind_of_order_is_decided_in_this_method": false}, "notes_on_the_results": {"notes": ["In 10²¹ V/m², Vzz comes out as +3.2 (asymmetry 0.79) at Ce. That isn't given as a value, since the f shell may be partly filled, and this calculation can't be relied on for which of its orbitals are filled.", "By Löwdin's projections, Al's p orbital along the axis of Vzz holds 0.46 electrons, and the two across it 0.46 each on average. These counts move charge from anions to cations, so they compare only between sites with like neighbours, and to about 0.03 electron. In our tests an imbalance of under 0.2 electron followed the gradient poorly.", "The gradients are those of the magnetic state, whose order, uneven filling of the orbitals or slight distortion can give a site a gradient or an asymmetry that the structure's symmetry forbids. Where it makes a site's atoms differ, the largest is given. Vzz runs from +2.04 to +2.17 at O1. An NQR line leaves out the hyperfine field of that order, which would split it.", "Where the asymmetry is near 1, Vzz's sign and axis say little.", "The remaining notes are on the crystal's structure and ground state.", "The magnetic order is undecided, since the lowest states are too close to rank with confidence.", "An order of the f orbitals shifts atoms by up to 0.04 Å, which is averaged out in the structure that is given.", "The electrons with a U may settle in several states, and this is the lowest that a search found in this cell."]}, "run_times": {"this_property": ["r²SCAN+U single point with electric field gradients (10 atoms, 384 k-points, spin-polarised): 20 s on 16 vCPUs (AMD EPYC).", "r²SCAN+U single point (10 atoms, 384 k-points, spin-polarised): 24 s on 16 vCPUs (AMD EPYC).", "Together these used 12 vCPU-minutes."]}}